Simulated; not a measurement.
{"material": "amorphous SiO₂/largely crystalline HfO₂ with an oxide layer of 75% Dy and 25% Zr", "family": "dipole layers between amorphous silica and largely crystalline hafnia", "design": {"dopant": "Dy", "codopant": "Zr", "share": 25}, "added_cations_1e14_per_cm2": {"Dy": 5.44, "Zr": 1.81}, "method": "Learned potentials made this structure. NEP89 quenched the two films, and PET-MAD relaxed them, and then, with every mass set to 25 u, melted the middle of the stack at 5000 K, held it at 3200 K for 4.5 ps, cooled it to 1400 K in 9 ps and then to 100 K, and relaxed it. r²SCAN in our DFT code at 500 eV (PAW, Γ point, dipole correction) then relaxed it for up to 12 steps, towards 0.12 eV/Å. Atoms tagged 0 stayed where the potentials put them, and those tagged 2 moved as one body. The undoped stacks' and crystalline oxides' values were calculated beforehand in our DFT code, with the same PAW files. A threshold shift is the vacuum step of a blank, which is the same stack with a layer of HfO₂, less this stack's. The learned potential is poor for open 4f shells, so it melted Y in place of Dy, and only the DFT relaxation tells the two apart. There Dy is trivalent, with its 4f electrons held in the core, so their levels are left out of the gap.", "check_against_measurements": "This method missed its check: for six elements, differences between mean shifts were 0.32 V off, where 0.25 was allowed and predicting no change gives 0.44. That supports a large change's direction, and not its size. The other quantities are unchecked. Measured with Dy alone, in other stacks: about −0.25 V from a 1 nm cap, of which an unknown share reached the interface (Van Elshocht et al., Journal of Vacuum Science and Technology B 27, 209, 2009). No measured shift was compared for Zr.", "limits": "There is no silicon channel, gate metal or fixed charge, and the layer was put at the interface by hand. The potentials have no explicit long-range electrostatics. PET-MAD's energies favour large dipoles more than r²SCAN's do, so it probably exaggerates differences between layers. The slab's free faces can set its gap. The melt's height is fixed by an assumed volume for each oxide, which the added thickness mostly repeats.", "note": "This is one small glass. Its step scatters from glass to glass by 0.6 to 1.2 V, depending on the layer, so only the mean of many is a prediction. A state's shares are as our DFT code divides it among the atoms, and another division would give other shares.", "caution": "Some of these results are doubtful; see the notes after them.", "zero_of_the_shifts": "The blank only adds HfO₂ to HfO₂, which should shift nothing, yet its vacuum step lies 0.26 ± 0.05 V from that of the stack with no layer, for an unknown cause. So the zero of these shifts is unsure by about that much, and those from the blank were mostly more negative than the measured ones.", "threshold_shift_of_all_cells_V": {"mean": -0.361, "standard_error": 0.074, "cells": 127, "mean_from_the_stack_with_no_layer": -0.1}, "r2SCAN": {"vacuum_step_hafnia_less_silica_eV": -0.606, "slab_gap_eV": 3.892, "highest_filled_state_shares": {"Si": 0.0, "O": 0.94, "Hf": 0.02, "Dy": 0.03, "Zr": 0.0}, "lowest_empty_state_shares": {"Si": 0.0, "O": 0.35, "Hf": 0.28, "Dy": 0.01, "Zr": 0.35}, "threshold_shift_V": -1.699, "largest_force_left_eV_per_angstrom": 0.117, "dopants": {"Dy": {"effective_coordination_number": 5.3, "oxygen_bond_angstrom": 2.262, "share_of_its_oxygens_on_Si": 0.57, "share_of_its_oxygens_on_Hf": 0.54}, "Zr": {"effective_coordination_number": 5.38, "oxygen_bond_angstrom": 2.069, "share_of_its_oxygens_on_Si": 0.18, "share_of_its_oxygens_on_Hf": 0.82}}, "Si_O_Si_bridges": 39, "oxygens_on_one_Si": 18, "O_O_bonds": 0}, "structure_from_the_learned_potentials": {"cell_angstrom": [10.5, 10.5, 29.0], "elements": "Si O Si Si Si O O Si O O Si O O O O O Si O Si O O O O Si O Si Si O O O O Si O O O Si Si Si O O O Si Si Si Si O Si O O O O O O Si O O Si O O O O O O O O O Si O O Si O O Hf Hf O O O O Hf O Hf O O O O O O O Hf O O O O Hf Hf O O O Hf Hf O O Hf Hf O O O Hf O O O O O O O Hf Hf O Hf O O O O O O O O Hf O Hf O Hf Hf O O Hf O Hf O Hf O Hf Hf O O O Dy Dy O O Dy O Dy O O O O Zr Dy O O Zr Dy O O", "tags": "000101000001100001110101011000110100001110110110101011000011010011101011212221211122111211212222122122212211221122212211112211121211211221221111111111111111111111111", "positions_angstrom": [[4.517, 4.554, 6.095], [3.075, 4.313, 6.788], [4.161, 9.939, 6.112], [6.8, 10.474, 12.076], [8.043, 7.101, 6.178], [4.012, 1.139, 10.136], [4.951, 3.144, 5.438], [3.866, 0.668, 8.593], [1.1, 3.578, 8.455], [8.564, 9.489, 8.544], [5.426, 1.963, 6.455], [9.702, 0.375, 10.625], [6.482, 7.297, 14.55], [9.339, 2.092, 8.183], [1.422, 2.11, 6.348], [8.844, 5.83, 5.581], [1.598, 0.598, 6.928], [4.484, 2.698, 12.111], [4.052, 1.164, 11.794], [2.679, 0.915, 12.578], [9.036, 8.365, 6.24], [7.404, 1.44, 12.348], [6.899, 2.22, 7.021], [1.874, 5.696, 12.398], [2.257, 0.732, 8.407], [6.64, 6.096, 11.117], [8.912, 9.584, 10.165], [7.51, 6.721, 7.675], [4.508, 1.939, 7.809], [8.569, 0.456, 6.286], [9.163, 7.504, 13.27], [9.522, 6.987, 11.808], [5.689, 4.797, 7.202], [4.393, 8.583, 13.676], [2.621, 10.382, 5.893], [6.006, 6.187, 7.974], [9.541, 4.578, 6.297], [8.461, 1.982, 6.802], [0.323, 5.962, 11.891], [5.844, 5.982, 9.589], [9.639, 8.206, 10.704], [9.264, 9.726, 7.076], [8.659, 3.693, 15.614], [2.89, 8.099, 14.092], [1.624, 3.633, 6.902], [2.271, 10.285, 17.429], [2.313, 1.282, 16.767], [5.227, 0.574, 5.64], [6.091, 4.672, 11.656], [0.638, 4.596, 6.038], [9.808, 3.42, 10.384], [5.017, 7.252, 7.253], [2.013, 1.408, 15.154], [1.65, 0.47, 13.796], [9.304, 4.631, 7.93], [4.519, 5.859, 5.104], [5.155, 7.275, 5.627], [0.322, 10.137, 7.121], [7.373, 9.716, 10.779], [2.368, 7.166, 12.875], [6.736, 7.377, 5.243], [0.169, 0.816, 13.416], [4.384, 8.617, 5.206], [4.37, 9.854, 7.752], [5.942, 7.322, 11.909], [5.184, 0.074, 12.042], [5.877, 8.127, 13.324], [8.979, 3.137, 5.78], [1.992, 9.451, 14.163], [10.008, 3.449, 8.815], [7.86, 5.142, 15.644], [2.889, 7.324, 15.478], [3.64, 2.856, 22.376], [1.605, 6.33, 19.75], [8.883, 1.445, 21.89], [3.642, 1.483, 23.85], [1.893, 3.974, 22.074], [3.518, 0.037, 19.909], [0.141, 2.859, 22.371], [6.995, 2.498, 20.344], [5.297, 1.149, 19.796], [8.23, 6.129, 11.156], [5.388, 1.445, 21.89], [3.638, 6.743, 23.821], [3.103, 4.611, 16.401], [1.412, 2.105, 17.884], [6.959, 10.495, 19.807], [1.895, 9.23, 22.062], [5.442, 6.502, 19.73], [7.039, 5.257, 20.074], [7.14, 4.304, 23.894], [10.495, 5.117, 20.218], [3.637, 4.301, 23.896], [0.143, 8.113, 22.342], [5.388, 5.452, 23.46], [8.889, 3.97, 22.079], [0.119, 7.808, 20.273], [3.646, 9.539, 23.88], [8.893, 0.189, 23.468], [6.937, 9.145, 18.08], [5.388, 3.971, 22.084], [0.142, 4.304, 23.889], [7.143, 8.11, 22.346], [3.696, 3.973, 18.292], [0.14, 6.743, 23.814], [5.386, 6.698, 21.868], [3.564, 2.635, 19.992], [8.965, 6.4, 19.716], [5.398, 9.228, 22.065], [1.892, 6.703, 21.864], [2.173, 4.617, 13.641], [3.691, 5.413, 19.713], [7.138, 1.485, 23.851], [0.144, 9.541, 23.88], [0.142, 1.484, 23.841], [8.887, 0.776, 19.806], [3.644, 8.111, 22.344], [7.138, 6.744, 23.823], [3.568, 3.633, 14.815], [7.449, 2.778, 16.382], [5.576, 2.454, 18.241], [7.56, 7.527, 16.949], [8.884, 6.7, 21.865], [7.147, 9.54, 23.885], [10.404, 6.668, 18.195], [2.202, 7.62, 18.184], [0.304, 2.569, 20.247], [1.892, 5.452, 23.453], [5.562, 5.029, 17.899], [7.138, 2.857, 22.377], [7.051, 10.231, 16.246], [5.92, 1.384, 16.429], [8.89, 5.451, 23.455], [3.832, 7.94, 20.247], [7.216, 7.802, 19.932], [5.395, 0.189, 23.469], [1.896, 1.447, 21.889], [10.43, 3.724, 18.524], [8.893, 9.228, 22.063], [1.896, 0.189, 23.466], [8.828, 9.794, 18.323], [1.822, 1.238, 19.821], [3.659, 8.987, 18.528], [5.222, 7.752, 18.041], [3.717, 2.104, 16.786], [2.793, 5.164, 11.157], [0.262, 8.88, 18.053], [1.24, 6.27, 16.389], [5.176, 10.401, 17.959], [8.862, 2.282, 18.561], [8.556, 8.475, 15.07], [5.174, 2.048, 14.696], [9.568, 1.988, 11.996], [8.637, 3.249, 14.041], [10.1, 3.83, 16.359], [6.943, 9.402, 13.324], [0.309, 10.489, 19.757], [7.189, 3.686, 18.75], [6.492, 3.296, 13.416], [5.196, 4.726, 14.678], [1.724, 4.728, 18.374], [6.277, 6.107, 16.159], [4.331, 4.078, 10.449], [10.448, 8.14, 16.012], [8.746, 4.855, 18.338]]}, "structure_after_r2SCAN": {"cell_angstrom": [10.5, 10.5, 29.0], "elements": "Si O Si Si Si O O Si O O Si O O O O O Si O Si O O O O Si O Si Si O O O O Si O O O Si Si Si O O O Si Si Si Si O Si O O O O O O Si O O Si O O O O O O O O O Si O O Si O O Hf Hf O O O O Hf O Hf O O O O O O O Hf O O O O Hf Hf O O O Hf Hf O O Hf Hf O O O Hf O O O O O O O Hf Hf O Hf O O O O O O O O Hf O Hf O Hf Hf O O Hf O Hf O Hf O Hf Hf O O O Dy Dy O O Dy O Dy O O O O Zr Dy O O Zr Dy O O", "tags": "000101000001100001110101011000110100001110110110101011000011010011101011212221211122111211212222122122212211221122212211112211121211211221221111111111111111111111111", "positions_angstrom": [[4.517, 4.554, 6.095], [3.075, 4.313, 6.788], [4.161, 9.939, 6.112], [6.815, 10.286, 12.025], [8.043, 7.101, 6.178], [4.069, 1.203, 10.104], [4.951, 3.144, 5.438], [3.866, 0.668, 8.593], [1.1, 3.578, 8.455], [8.564, 9.489, 8.544], [5.426, 1.963, 6.455], [9.778, 0.21, 10.571], [6.484, 7.028, 14.457], [9.339, 2.092, 8.183], [1.422, 2.11, 6.348], [8.844, 5.83, 5.581], [1.598, 0.598, 6.928], [4.35, 2.576, 12.161], [4.045, 1.022, 11.762], [2.639, 0.6, 12.376], [9.036, 8.365, 6.24], [7.444, 1.236, 12.31], [6.899, 2.22, 7.021], [1.899, 5.463, 12.065], [2.257, 0.732, 8.407], [6.665, 5.861, 11.028], [8.954, 9.447, 10.131], [7.51, 6.721, 7.675], [4.508, 1.939, 7.809], [8.569, 0.456, 6.286], [9.113, 7.236, 13.031], [9.532, 6.781, 11.57], [5.689, 4.797, 7.202], [4.4, 8.373, 13.581], [2.621, 10.382, 5.893], [6.006, 6.187, 7.974], [9.541, 4.578, 6.297], [8.461, 1.982, 6.802], [0.367, 5.822, 11.6], [5.818, 5.859, 9.552], [9.682, 8.039, 10.529], [9.264, 9.726, 7.076], [8.756, 3.269, 15.279], [2.902, 7.745, 13.832], [1.624, 3.633, 6.902], [2.26, 9.668, 17.095], [2.366, 0.706, 16.52], [5.227, 0.574, 5.64], [6.185, 4.388, 11.522], [0.638, 4.596, 6.038], [9.814, 3.363, 10.377], [5.017, 7.252, 7.253], [2.144, 0.953, 14.93], [1.635, 0.093, 13.597], [9.304, 4.631, 7.93], [4.519, 5.859, 5.104], [5.155, 7.275, 5.627], [0.322, 10.137, 7.121], [7.423, 9.528, 10.752], [2.546, 6.888, 12.503], [6.736, 7.377, 5.243], [0.154, 0.513, 13.318], [4.384, 8.617, 5.206], [4.37, 9.854, 7.752], [5.967, 7.055, 11.858], [5.202, -0.053, 11.916], [5.883, 7.885, 13.25], [8.979, 3.137, 5.78], [1.925, 9.046, 13.88], [10.008, 3.449, 8.815], [7.713, 4.565, 15.327], [2.869, 6.857, 15.149], [3.652, 2.253, 22.01], [1.614, 5.711, 19.392], [8.896, 0.842, 21.525], [3.654, 0.881, 23.485], [1.905, 3.371, 21.708], [3.529, -0.562, 19.534], [0.154, 2.256, 22.006], [7.01, 1.94, 20.0], [5.335, 0.549, 19.42], [8.246, 5.945, 10.903], [5.401, 0.842, 21.524], [3.65, 6.141, 23.456], [3.09, 3.936, 16.039], [1.385, 1.515, 17.568], [7.042, 9.946, 19.498], [1.907, 8.628, 21.696], [5.417, 5.888, 19.389], [7.052, 4.706, 19.761], [7.153, 3.702, 23.529], [10.489, 4.514, 19.862], [3.649, 3.699, 23.531], [0.156, 7.511, 21.977], [5.401, 4.849, 23.094], [8.901, 3.368, 21.714], [0.12, 7.21, 19.902], [3.659, 8.937, 23.515], [8.906, -0.414, 23.102], [7.011, 8.582, 17.846], [5.401, 3.369, 21.718], [0.155, 3.701, 23.523], [7.156, 7.508, 21.981], [3.667, 3.366, 17.926], [0.152, 6.141, 23.448], [5.398, 6.096, 21.502], [3.641, 2.04, 19.641], [8.973, 5.837, 19.354], [5.41, 8.626, 21.699], [1.905, 6.101, 21.498], [2.08, 4.4, 13.332], [3.685, 4.816, 19.379], [7.15, 0.883, 23.486], [0.157, 8.939, 23.515], [0.155, 0.882, 23.476], [8.97, 0.256, 19.436], [3.657, 7.508, 21.978], [7.15, 6.141, 23.457], [3.608, 3.363, 14.29], [7.602, 2.124, 15.732], [5.847, 1.764, 17.836], [7.697, 6.94, 16.752], [8.897, 6.097, 21.499], [7.159, 8.938, 23.52], [10.462, 6.05, 17.853], [2.244, 6.997, 17.849], [0.255, 1.933, 19.886], [1.904, 4.849, 23.087], [5.548, 4.396, 17.586], [7.15, 2.255, 22.012], [7.115, 9.666, 15.969], [5.998, 0.831, 16.065], [8.902, 4.849, 23.089], [3.914, 7.369, 19.864], [7.215, 7.24, 19.603], [5.408, -0.413, 23.103], [1.909, 0.845, 21.523], [10.432, 3.161, 18.187], [8.905, 8.626, 21.697], [1.908, -0.413, 23.1], [8.895, 9.263, 17.955], [1.855, 0.631, 19.479], [3.695, 8.383, 18.145], [5.258, 7.08, 17.612], [3.795, 1.375, 16.805], [2.808, 4.85, 10.854], [0.32, 8.277, 17.746], [1.229, 5.691, 16.021], [5.244, 9.736, 17.668], [8.858, 1.74, 18.151], [8.594, 8.076, 14.91], [5.132, 1.795, 14.508], [9.636, 1.831, 11.922], [8.871, 3.085, 13.668], [10.175, 3.448, 16.033], [6.905, 9.184, 13.24], [0.356, 9.886, 19.432], [7.204, 3.163, 18.45], [6.634, 3.107, 13.413], [5.142, 4.537, 14.361], [1.745, 4.12, 18.036], [6.231, 5.719, 15.971], [4.432, 3.79, 10.301], [10.503, 7.55, 15.71], [8.746, 4.302, 17.981]]}, "notes_on_the_results": {"known_limit": "Where our DFT code holds a lanthanide's 4f shell in the core, it uses pslibrary's PAW files with an added f projector. That projector was set by agreement with VASP, so a repeat in VASP isn't wholly independent. "}, "run_times": ["melt and quench of 2 cells with the learned potential PET-MAD, 64 runs (165 atoms): 3,005 to 5,240 s each on 4 vCPUs (AMD EPYC).", "r²SCAN relaxation in our DFT code, 128 runs (165 atoms): 149 to 958 s each on 16 vCPUs (AMD EPYC, Intel Xeon).", "HSE06 single point in our DFT code, 4 runs (165 atoms): 611 to 1,019 s each on 16 vCPUs (AMD EPYC, Intel Xeon)."]}